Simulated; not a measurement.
{"formula": "K4Ce3HfS8", "space_group": "R-3m", "property": "relaxed structure and formation energy", "method": {"name": "r²SCAN+rVV10", "program": "dft"}, "notes": ["A learned potential took the relaxation's first steps, and DFT finished it. No distortion of lower symmetry was looked for, except any that an order of spins or orbitals brings, so the crystal may be unstable against one.", "The hull is built from a list of measured and predicted phases of these elements, in the same method. Most of those were relaxed by a learned potential and then loosely by DFT, which in a few left the potential's cell as it was.", "In our tests the cohesive energies of 22 transition metals missed by 0.4 eV per atom on average, and a compound carries its elements' errors in proportion.", "The states at the Fermi level are averaged over about 0.1 eV.", "A label such as K1 counts that element's sites, in the structure's order.", "The formation energy is relative to bcc K, fcc Ce, hcp Hf and orthorhombic S₈.", "Our list of phases has no other structure of this formula, so none was compared.", "r²SCAN leaves the 4f electron of trivalent Ce at the Fermi level, which can make an insulator a metal. A partly filled 4f shell has several states in r²SCAN, and a calculation can end in one that is up to 0.1 eV per atom above the lowest.", "r²SCAN+rVV10 can give a metal moments that are too large, or that the real one lacks, and can choose the wrong order.", "The moment on Ce is the spin alone, without the orbital moment, which opposes the spin and is usually larger."], "caution": "Some of these results are doubtful; see the notes after them.", "values": {"formation_energy_eV_per_atom": -1.999, "energy_above_hull_meV_per_atom": 43, "cohesive_energy_eV_per_atom": 5.0, "band_gap_eV": 0.0, "states_at_fermi_level_per_eV_per_atom": 0.43, "unenhanced_sommerfeld_coefficient_mJ_per_K2_per_mol_of_atoms": 1.02, "density_g_per_cm3": 3.99, "volume_Å3_per_atom": 26.3, "magnetic_order": "ferrimagnetic", "kind_of_order_is_decided_in_this_method": false, "net_moment_μB_per_formula_unit": 1.25, "dimensions_of_bonding": 3, "is_polar": false, "nearest_neighbours_Å": {"Hf–S": 2.62, "Ce–S": 2.85, "K–S": 3.12}, "neighbours": {"K1": "6 S at 3.34 Å [KS₆ octahedron, angles 83 to 97°]", "K2": "6 S (2 at 3.12 and 4 at 3.13 Å) [KS₆ octahedron, angles 73 to 107°]", "Ce": "6 S (2 at 2.85 and 4 at 2.87 Å) [CeS₆ octahedron, angles 79 to 101°]", "Hf": "6 S at 2.62 Å [HfS₆ octahedron]", "S1": "3 Ce at 2.85 Å and 3 K at 3.12 Å", "S2": "1 Hf at 2.62 Å, 2 Ce at 2.87 Å and 3 K (2 at 3.13 and 1 at 3.34 Å)"}, "lowest_mixture_of_other_formulas": [{"formula": "KCeS2", "space_group": "R-3m", "share_of_atoms": 0.75, "formation_energy_eV_per_atom": -2.144, "structure_is_from": "the Materials Project"}, {"formula": "K2HfS3", "space_group": "P6_3/mcm", "share_of_atoms": 0.188, "formation_energy_eV_per_atom": -1.735, "structure_is_by_analogy": true}, {"formula": "HfS", "space_group": "P-6m2", "share_of_atoms": 0.062, "formation_energy_eV_per_atom": -1.741, "structure_is_from": "the Materials Project"}], "energy_above_that_mixture_meV_per_atom": 43}, "structure": {"cell": {"a": 8.164, "c": 21.871}, "sites": [["K", "3a", 0, 0, 0], ["K", "9e", 0.5, 0, 0], ["Ce", "9d", 0.5, 0, 0.5], ["Hf", "3b", 0, 0, 0.5], ["S", "6c", 0, 0, 0.2396], ["S", "18h", 0.1528, 0.8472, 0.5678]], "relaxed_in": "r²SCAN+rVV10", "before_relaxation": {"source": "a calculated one from the Alexandria database", "space_group": "R-3m", "cell": {"a": 8.161, "c": 22.186}, "sites": [["K", "3a", 0, 0, 0], ["K", "9e", 0.5, 0, 0], ["Ce", "9d", 0.5, 0, 0.5], ["Hf", "3b", 0, 0, 0.5], ["S", "6c", 0, 0, 0.2378], ["S", "18h", 0.1544, 0.8456, 0.5667]]}}, "notes_on_the_results": {"notes": ["Through its 6 S, Ce shares edges with 4 Ce and 2 Hf. Through its 6 S, Hf shares edges with 6 Ce. That count leaves out K.", "The magnetic order is undecided, since the states that were compared may fill their orbitals differently.", "Its bands and formation energy have no values with spin–orbit coupling, since the run with it ended with other moments than the run without, which may or may not be the coupling's doing. Those runs have no gap, with the coupling or without it."], "on_the_method": {"known_error": "On compounds with a large volume per atom in our tests, it missed measured formation enthalpies by 0.06 eV per atom and volumes by 1.7% on average. Its competing phases and elements may have used any of our builds. Put on one zero, their energies agreed within 0.13 meV per atom in nine of ten, but about one magnetic run in fifty ended in another state."}}, "run_times": {"relaxation_and_ground_state": ["The learned potential PET-MAD, first guess at the structure, which DFT may not use (16 atoms): 13 s on 4 vCPUs (Intel Xeon).", "r²SCAN+rVV10 single point (16 atoms, 3×3×3 k-mesh, spin-polarised): 5.4 min on 4 vCPUs (Intel Xeon).", "r²SCAN+rVV10 single point, 7 runs (spin-polarised): from 62 s (16 atoms, 98 k-points, light settings) to 10 min (32 atoms, 54 k-points, light settings) on 16 vCPUs (Intel Xeon), summing to 25 min.", "r²SCAN+rVV10 single point (16 atoms, 8×8×8 k-mesh, spin-polarised): 13 min on 32 vCPUs (Intel Xeon).", "r²SCAN+rVV10 relaxation (16 atoms, 100 k-points, spin-polarised, 6 steps): 4.0 min on 16 vCPUs (Intel Xeon).", "r²SCAN+rVV10 single point (16 atoms, 108 k-points, light settings): 22 s on 4 vCPUs (Intel Xeon).", "r²SCAN+rVV10 single point with band energies, 2 runs (16 atoms, 8×8×8 k-mesh, bands at 150 k-points, spin-polarised): 15 to 16 min each on 32 vCPUs (Intel Xeon).", "r²SCAN+rVV10 single point with density of states (16 atoms, 4×4×4 k-mesh, 8×8×8 k-mesh for the density of states, spin-polarised): 5.0 min on 16 vCPUs (Intel Xeon).", "r²SCAN+rVV10+SOC single point with density of states (16 atoms, 4×4×4 k-mesh, 8×8×8 k-mesh for the density of states): 26 min on 16 vCPUs (Intel Xeon).", "Together these used 40 vCPU-hours."]}}